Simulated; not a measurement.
{"formula": "Na3InCl6", "space_group": "P-31c", "property": "infrared spectrum", "method": {"name": "r²SCAN+rVV10, from the harmonic vibrations at Γ and the Born charges, with the response to a field in r²SCAN", "program": "dft", "known_error": "In our tests of r²SCAN on 200 measured infrared and Raman lines of 41 crystals, half of the frequencies were within 1.6% and nine in ten within 7%, soft ones worst, but no intensity was compared with a measurement."}, "notes": ["By symmetry, the optical modes are 4A1g + 10Eg, seen in Raman spectra alone; 5A2u + 9Eu, seen in infrared spectra alone; and 4A1u + 6A2g, seen in neither.", "Only a few kinds of bond are examined in naming a mode's motion, so it may also stretch others.", "The lines are at their harmonic, transverse frequencies. Stability away from Γ wasn't calculated. Intensities are areas, averaged over directions and for a mole of the formula as it's written. A relative one has the largest as 100, and is null where symmetry forbids the line. Brackets give the direction of the field that is absorbed. Only the main shares of the kinetic energy are given.", "The remaining notes are on the crystal's structure and ground state.", "The gap of a halide in r²SCAN+rVV10 is typically 25 to 35% too narrow, by our tests."], "caution": "Some of these results are doubtful; see the notes after them.", "structure": {"cell": {"a": 6.825, "c": 12.326}, "sites": [["Na", "2a", 0, 0, 0.25], ["Na", "4f", "1/3", "2/3", 0.5377], ["In", "2c", "1/3", "2/3", 0.25], ["Cl", "12i", 0.0444, 0.3608, 0.1279]], "relaxed_in": "r²SCAN+rVV10", "starting_structure": "a calculated one from the Materials Project"}, "values": {"infrared_active_lines": 14, "strongest_line_cm-1": 257, "its_intensity_km_per_mol": 248, "total_intensity_km_per_mol": 1308, "highest_polar_longitudinal_frequency_cm-1": 294, "lines": [{"frequency_cm-1": 43, "symmetry": "Eg", "relative_intensity": null, "raman_active": true, "kinetic_energy": "Cl 47%, In 45%", "motion": "shifts InCl₆ groups"}, {"frequency_cm-1": 46, "symmetry": "A2g", "relative_intensity": null, "raman_active": false, "kinetic_energy": "Cl 63%, In 25%"}, {"frequency_cm-1": 61, "symmetry": "Eu (⊥ c)", "relative_intensity": 3, "raman_active": false, "kinetic_energy": "Cl 79%, Na 21%", "motion": "turns InCl₆ groups"}, {"frequency_cm-1": 70, "symmetry": "A2u (∥ c)", "relative_intensity": 5, "raman_active": false, "kinetic_energy": "Cl 68%, Na 27%", "motion": "turns InCl₆ groups"}, {"frequency_cm-1": 87, "symmetry": "Eg", "relative_intensity": null, "raman_active": true, "kinetic_energy": "Cl 94%", "motion": "turns InCl₆ groups"}, {"frequency_cm-1": 93, "symmetry": "A2g", "relative_intensity": null, "raman_active": false, "kinetic_energy": "Cl 53%, Na 43%"}, {"frequency_cm-1": 99, "symmetry": "A1g", "relative_intensity": null, "raman_active": true, "kinetic_energy": "Cl 72%, Na 28%", "motion": "bends InCl₆ groups"}, {"frequency_cm-1": 106, "symmetry": "Eu (⊥ c)", "relative_intensity": 5, "raman_active": false, "kinetic_energy": "Cl 43%, In 34%, Na 23%", "motion": "bends InCl₆ groups"}, {"frequency_cm-1": 116, "symmetry": "A2u (∥ c)", "relative_intensity": 31, "raman_active": false, "kinetic_energy": "Cl 41%, Na 34%, In 24%"}, {"frequency_cm-1": 117, "symmetry": "Eg", "relative_intensity": null, "raman_active": true, "kinetic_energy": "Cl 72%, Na 28%", "motion": "bends InCl₆ groups"}, {"frequency_cm-1": 117, "symmetry": "A2g", "relative_intensity": null, "raman_active": false, "kinetic_energy": "Na 37%, In 34%, Cl 29%"}, {"frequency_cm-1": 119, "symmetry": "A1u", "relative_intensity": null, "raman_active": false, "kinetic_energy": "Cl 99%", "motion": "bends InCl₆ groups"}, {"frequency_cm-1": 121, "symmetry": "Eu (⊥ c)", "relative_intensity": 8, "raman_active": false, "kinetic_energy": "Cl 72%, Na 25%"}, {"frequency_cm-1": 122, "symmetry": "Eg", "relative_intensity": null, "raman_active": true, "kinetic_energy": "Cl 52%, Na 36%", "motion": "bends InCl₆ groups"}, {"frequency_cm-1": 130, "symmetry": "Eu (⊥ c)", "relative_intensity": 0, "raman_active": false, "kinetic_energy": "Cl 68%, Na 31%", "motion": "bends InCl₆ groups"}, {"frequency_cm-1": 135, "symmetry": "Eg", "relative_intensity": null, "raman_active": true, "kinetic_energy": "Cl 64%, Na 28%", "motion": "bends InCl₆ groups"}, {"frequency_cm-1": 143, "symmetry": "A1u", "relative_intensity": null, "raman_active": false, "kinetic_energy": "Cl 56%, Na 44%"}, {"frequency_cm-1": 154, "symmetry": "A2g", "relative_intensity": null, "raman_active": false, "kinetic_energy": "Na 68%, Cl 28%"}, {"frequency_cm-1": 157, "symmetry": "A1g", "relative_intensity": null, "raman_active": true, "kinetic_energy": "Na 69%, Cl 31%"}, {"frequency_cm-1": 172, "symmetry": "Eu (⊥ c)", "relative_intensity": 26, "raman_active": false, "kinetic_energy": "Na 60%, Cl 35%"}, {"frequency_cm-1": 176, "symmetry": "A2u (∥ c)", "relative_intensity": 71, "raman_active": false, "kinetic_energy": "Na 67%, Cl 28%"}, {"frequency_cm-1": 176, "symmetry": "Eu (⊥ c)", "relative_intensity": 60, "raman_active": false, "kinetic_energy": "Na 68%, Cl 28%"}, {"frequency_cm-1": 177, "symmetry": "Eg", "relative_intensity": null, "raman_active": true, "kinetic_energy": "Na 51%, Cl 49%"}, {"frequency_cm-1": 179, "symmetry": "Eg", "relative_intensity": null, "raman_active": true, "kinetic_energy": "Na 87%"}, {"frequency_cm-1": 184, "symmetry": "A1g", "relative_intensity": null, "raman_active": true, "kinetic_energy": "Cl 99%", "motion": "bends InCl₆ groups"}, {"frequency_cm-1": 194, "symmetry": "A2u (∥ c)", "relative_intensity": 20, "raman_active": false, "kinetic_energy": "Na 52%, Cl 37%"}, {"frequency_cm-1": 198, "symmetry": "Eu (⊥ c)", "relative_intensity": 61, "raman_active": false, "kinetic_energy": "Cl 66%, Na 30%"}, {"frequency_cm-1": 205, "symmetry": "Eg", "relative_intensity": null, "raman_active": true, "kinetic_energy": "Cl 56%, Na 34%"}, {"frequency_cm-1": 209, "symmetry": "Eg", "relative_intensity": null, "raman_active": true, "kinetic_energy": "Cl 80%, Na 20%", "motion": "stretches In–Cl antisymmetrically"}, {"frequency_cm-1": 210, "symmetry": "A2g", "relative_intensity": null, "raman_active": false, "kinetic_energy": "Cl 63%, Na 36%"}, {"frequency_cm-1": 211, "symmetry": "A1u", "relative_intensity": null, "raman_active": false, "kinetic_energy": "Na 51%, Cl 49%"}, {"frequency_cm-1": 212, "symmetry": "Eu (⊥ c)", "relative_intensity": 83, "raman_active": false, "kinetic_energy": "Cl 77%, Na 21%", "motion": "stretches In–Cl antisymmetrically"}, {"frequency_cm-1": 257, "symmetry": "Eu (⊥ c)", "relative_intensity": 100, "raman_active": false, "kinetic_energy": "Cl 78%, In 19%", "motion": "stretches In–Cl antisymmetrically"}, {"frequency_cm-1": 257, "symmetry": "Eg", "relative_intensity": null, "raman_active": true, "kinetic_energy": "Cl 78%, In 18%", "motion": "stretches In–Cl antisymmetrically"}, {"frequency_cm-1": 264, "symmetry": "A2u (∥ c)", "relative_intensity": 52, "raman_active": false, "kinetic_energy": "Cl 72%, In 27%", "motion": "stretches In–Cl antisymmetrically"}, {"frequency_cm-1": 275, "symmetry": "A1g", "relative_intensity": null, "raman_active": true, "kinetic_energy": "Cl 99%", "motion": "stretches In–Cl symmetrically"}, {"frequency_cm-1": 277, "symmetry": "A1u", "relative_intensity": null, "raman_active": false, "kinetic_energy": "Cl 95%", "motion": "stretches In–Cl symmetrically"}, {"frequency_cm-1": 294, "symmetry": "A2g", "relative_intensity": null, "raman_active": false, "kinetic_energy": "Cl 64%, In 31%", "motion": "stretches In–Cl antisymmetrically"}]}, "ground_state": {"method": "r²SCAN+rVV10", "program": "dft", "energy_above_hull_meV_per_atom": 0, "magnetic_order": "none"}, "notes_on_the_results": {"notes": ["The second strongest line, at 212 cm⁻¹, is 83% as strong as the strongest, so a small error could make them change places.", "The Born charges, as means over directions and each element's atoms, are 1.11 for Na, 3.01 for In and −1.06 for Cl. A line's dipole needn't follow from the mean Born charges, since their principal values run from −1.50 to −0.75 for Cl."]}, "run_times": {"this_property": ["r²SCAN+rVV10 finite-difference Γ-point phonons with their ground state (20 atoms, 32 k-points): 65 s on 16 vCPUs (AMD EPYC).", "r²SCAN DFPT permittivity and Born charges with their ground state (20 atoms, 32 k-points, further k-points of its own for the field's response): 16 s on 16 vCPUs (AMD EPYC).", "Together these used 22 vCPU-minutes."]}}